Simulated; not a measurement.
{"formula": "YPtGe2", "space_group": "Immm", "property": "vacancy", "of": {"defect": "Y vacancy", "site": ["Y", "4i", 0, 0, 0.2008], "charge": 0}, "method": {"name": "r²SCAN supercell, relaxed in a fixed cell", "program": "dft", "known_error": "In 25 pure metals the vacancy's energy was 0.3 eV from the measured one on average and up to 1.1 eV off; no alloy or metallic compound was checked, and of magnetic compounds only two oxides, whose O vacancies were 0.3 and 0.9 eV too high."}, "notes": ["It is in a supercell of 48 atoms that repeats every 9.5 Å.", "In the compound the chemical potential of Y is at most its element's, and wherever it is lower, the vacancy costs less by as much.", "An element's sites are numbered in the order in which the structure lists them.", "The values leave out spin–orbit coupling."], "values": {"formation_energy_with_its_atom_put_in_its_element_eV": 3.13, "the_same_with_no_atom_moved_eV": 3.65, "element_as": "hcp Y (space group P6_3/mmc, ferromagnetic in r²SCAN, unlike the real metal; the moments lower that metal by about 40 meV per Y atom)", "change_of_net_moment_muB": 0.0}, "structure": {"cell": {"a": 4.323, "b": 8.699, "c": 16.436}, "sites": [["Y", "4g", 0, 0.2381, 0], ["Y", "4i", 0, 0, 0.2008], ["Pt", "8l", 0, 0.2474, 0.3518], ["Ge", "4i", 0, 0, 0.4275], ["Ge", "4j", 0.5, 0, 0.0739], ["Ge", "8l", 0, 0.3496, 0.2014]], "relaxed_in": "r²SCAN", "starting_structure": "a calculated one from the Materials Project"}, "ground_state": {"method": "r²SCAN", "program": "dft", "energy_above_hull_meV_per_atom": 0, "magnetic_order": "none"}, "notes_on_the_results": {"notes": ["Of the sites that DFT relaxed, the cheapest is Y2.", "Relaxing moves the nearest atoms: 8 Ge by 0.14 Å inwards on average; 6 Pt by 0.05 Å outwards on average.", "A learned potential (PET-OMat) gave DFT its first guesses. It also pushed the atoms around this vacancy to look for other minima, and the lowest that it reached in that way led DFT to the same energy as another starting structure. Also relaxed: Y1, 1.02 eV higher (its largest move is Ge's 0.31 Å). That comparison is only on the relaxation's coarser k-points."]}, "run_times": {"this_property": ["The learned potential PET-OMat, relaxations of a supercell with a vacancy (47 atoms, 2 defect positions): 45 s on 16 vCPUs (AMD EPYC).", "r²SCAN relaxation in a fixed cell, 5 runs (3×3×3 k-mesh): from 76 s (47 atoms, 5 steps) to 87 s (47 atoms, 7 steps) on 16 vCPUs (AMD EPYC), summing to 6.9 min.", "r²SCAN single point, 13 runs: from 37 s (47 atoms, 3×3×3 k-mesh) to 3.6 min (48 atoms, 168 k-points) on 16 vCPUs (AMD EPYC), summing to 23 min.", "r²SCAN single point (16 atoms, 81 k-points): 33 s on 4 vCPUs (AMD EPYC).", "Together these used 8.1 vCPU-hours.", "Its runs, timed or not, include those on the perfect crystal, but not any shared ones behind its element's energy."]}}